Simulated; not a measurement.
{"formula": "CdIn2S4", "space_group": "Fd-3m", "property": "Seebeck coefficient against doping and temperature", "of": {"carriers": "electrons"}, "method": {"name": "Boltzmann equation at a constant relaxation time, on HSE06's bands with spin–orbit coupling, as our own script fitted them to its levels and r²SCAN's", "program": "The DFT code and BoltzTraP2 26.3.1", "known_error": "In our only tests with gaps over 1 eV in r²SCAN, on three oxides and TiCoSb, whose gaps reach 2.2 eV, it fell short of all 14 measured coefficients, typically by a third."}, "notes": ["BoltzTraP2 interpolated the bands from 150 k-points that symmetry leaves distinct, and misses further points near the edges by about 2 meV.", "Each mass is that of one parabolic band with as many electrons and the same conductivity or Seebeck coefficient.", "While one sign of carrier conducts, the coefficient depends on how the relaxation time changes with energy, and not on its length. The second set of values has scattering in proportion to the density of states, which in doped crystals missed measurements by more, nearly always falling short, and sometimes had the wrong sign.", "Doping only moves the Fermi level in the static crystal's bands, which is crude at 10²¹ per cm³. Phonon drag and polarons are left out, and whether the crystal can be so doped or so heated isn't calculated.", "The remaining notes are on the crystal's structure and ground state.", "The gap in r²SCAN is typically 20 to 30% too narrow, by our tests."], "caution": "Some of these results are doubtful; see the notes after them.", "values": {"net_doping_per_cm3": [1e+18, 1e+19, 1e+20, 1e+21], "seebeck_coefficient_microvolt_per_K": {"300 K": [-250, -91, -24, null], "600 K": [-338, -157, -49, null], "900 K": [-394, -206, -78, null]}, "seebeck_coefficient_with_scattering_by_density_of_states_microvolt_per_K": {"300 K": [-202, -59, -10, null], "600 K": [-286, -111, -17, null], "900 K": [-337, -152, -23, null]}, "conductivity_over_relaxation_time_1e18_per_ohm_m_s": {"300 K": [0.19, 1.8, 14, null], "600 K": [0.18, 1.7, 14, null], "900 K": [0.17, 1.6, 13, null]}, "fermi_level_above_the_conduction_band_bottom_eV": {"300 K": [0.0, 0.11, 0.45, null], "600 K": [-0.07, 0.08, 0.44, null], "900 K": [-0.16, 0.05, 0.42, null]}, "conductivity_mass_in_electron_masses": {"300 K": [0.15, 0.16, 0.2, null], "600 K": [0.16, 0.17, 0.21, null], "900 K": [0.17, 0.17, 0.21, null]}, "seebeck_mass_in_electron_masses": {"300 K": [0.15, 0.15, 0.17, null], "600 K": [0.15, 0.15, 0.18, null], "900 K": [0.15, 0.16, 0.2, null]}, "highest_power_factor_over_relaxation_time_1e10_W_per_m_K2_s": {"300 K": 1.5, "600 K": 4.2, "900 K": 8.9}, "doping_at_that_power_factor_per_cm3": {"300 K": 5e+18, "600 K": 1e+19, "900 K": 1e+20}, "seebeck_coefficient_at_that_power_factor_microvolt_per_K": {"300 K": -131, "600 K": -137, "900 K": -73}, "with_a_coefficient_of_at_least_100_microvolt_per_K": {"highest_power_factor_over_relaxation_time_1e10_W_per_m_K2_s": {"900 K": 7.9}, "doping_at_that_power_factor_per_cm3": {"900 K": 4e+19}, "seebeck_coefficient_at_that_power_factor_microvolt_per_K": {"900 K": -122}}, "gap_of_these_bands_eV": 2.21}, "structure": {"origin_choice": 2, "cell": {"a": 10.919}, "sites": [["Cd", "8a", 0.125, 0.125, 0.125], ["In", "16d", 0.5, 0.5, 0.5], ["S", "32e", 0.2595, 0.2595, 0.2595]], "relaxed_in": "r²SCAN", "starting_structure": "a measured one from the Crystallography Open Database"}, "ground_state": {"method": "r²SCAN", "program": "dft", "energy_above_hull_meV_per_atom": 0, "magnetic_order": "none"}, "notes_on_the_results": {"notes": ["The bands are r²SCAN's, corrected by a fit to HSE06's own levels at 33 k-points. Near the edges the fit misses a point that is left out of it by about 2 meV, on average.", "The bands have a gap of 2.21 eV, against a gap of 1.77 eV in r²SCAN with spin–orbit coupling.", "Within 0.3 eV of their bottom, the conduction bands have minima at Γ (one valley).", "A null Seebeck coefficient at one doping is where the Fermi level would lie over 0.5 eV beyond the gap, which wasn't calculated.", "The highest power factor is sought among the dopings of 10¹⁷ to 10²¹ per cm³ that give the coefficient the carriers' own sign, and leave the Fermi level within 0.5 eV of the gap. At 900 K it is still rising at one of those limits. At 900 K its coefficient is under 100 μV/K in size, so the carriers' own conduction of heat would leave a poor thermoelectric.", "The remaining notes are on the crystal's structure and ground state.", "Learned potentials relaxed some other structures of this formula and put them higher, and DFT didn't calculate them, so one may still be lower."]}, "run_times": {"this_property": ["r²SCAN+SOC single point with band energies, 5 runs (14 atoms, 3×3×3 k-mesh): from 9 s (bands at 7 k-points) to 37 s (bands at 83 k-points) on 16 vCPUs (AMD EPYC), summing to 1.7 min.", "r²SCAN+SOC single point with band energies (14 atoms, 3×3×3 k-mesh, bands at 3 k-points): 16 s on 4 vCPUs (AMD EPYC).", "Gaussian-process model of a hybrid's correction to the bands, 3 runs: 1 to 2 s each on 4 vCPUs (Intel Xeon), summing to 4 s.", "HSE06+SOC single point with band energies, 3 runs (14 atoms, 16 k-points, light settings): from 56 s (bands at 9 k-points) to 65 s (bands at 12 k-points) on 32 vCPUs (AMD EPYC), summing to 3.0 min.", "BoltzTraP2, band interpolation and Boltzmann transport (14 atoms, 15 bands, 150 irreducible k-points): 5 s on 4 vCPUs (Intel Xeon).", "BoltzTraP2, band interpolation and search for valleys (14 atoms, 15 bands, 150 irreducible k-points): 7 s on 4 vCPUs (AMD EPYC).", "Together these used 2.1 vCPU-hours."]}}